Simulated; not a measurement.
{"property": "core-level binding energies and their shifts (XPS)", "surface": "bare GaN(10-10)", "species": "SiCl4 (silicon tetrachloride), after a reaction on the surface. It is split into Cl3Si (bonded to the surface's Ga and N) and Cl (bonded to the surface's Ga). Within the adsorbate 1 Si–Cl bond opened.", "structure_from": "r²SCAN+rVV10 in our DFT code relaxed it, after a search with a learned potential. That search was for the whole adsorbate and met this product on the way, so other products may lie lower, and the barrier to it wasn't calculated. In that functional it lies at -3.01 eV from the clean slab and the free adsorbate.", "series": ["Core levels of the products of the adsorption of the chlorosilanes on bare GaN(10-10), changing the number of Cl", "Core levels of the products of the adsorption of the methylchlorosilanes on bare GaN(10-10), changing the number of Cl", "Core levels of the products of the adsorption of the compounds SiX4 on bare GaN(10-10), changing the ligands", "Core levels of the products of the adsorption of the compounds MCl4 on bare GaN(10-10), changing the central atom M", "Core levels of the products of the adsorption of SiCl4 on the bare nonpolar faces of hexagonal semiconductors, changing the compound", "Core levels of the products of the adsorption of SiCl4 on GaN(10-10), changing how the surface is ended"], "slab": "The slab was cut from the bulk crystal, with 4 bilayers and a bare, relaxed back. The lowest 2 are held. Here its cell has 48 Ga, 48 N, Si and 4 Cl in all, on 0.99 nm², which makes 1.01 of the added species per nm².", "definition": "A binding energy is the energy that takes one electron out of that atom's core shell, with the other electrons relaxed and the nuclei held, as in the main line of an X-ray photoelectron spectrum (XPS). It counts from the clean face's vacuum level, with the substrate's own lines held where they are on the clean face, as spectra are aligned in practice. A measured spectrum counts from the sample's Fermi level, and so lies several eV lower, so it's the distances between the lines here, the substrate's included, that compare with one. A shift is this line less the other, so that a positive one is a higher binding energy. Its initial-state part is the change in the depth of the shell's Kohn–Sham level without a hole, and its final-state part is the rest, which is negative where the hole is better screened. Satellites, multiplets and vibrations are left out.", "method": "Plane-wave PAW DFT in VASP 6.6.1, in r²SCAN, HSE06 and PBEsol, all on that one structure, with a cutoff of 450 eV, real-space projectors, Gaussian smearing of 0.05 eV, the Γ point, and the Coulomb kernel cut off across the vacuum. The PAW files are Ga_d, N_GW, Si_GW and Cl_GW. Each energy is the difference of two self-consistent total energies, with and without the hole (ΔSCF). The hole is spherical and has no spin, and the rest of the core is frozen. The runs have no spin. The electron leaves the slab. Our own classical correction turns the thin slab, with a hole in every cell, into a thick solid with one hole. It treats the hole as a charge in a layered dielectric (after Komsa and Pasquarello, Phys. Rev. Lett. 110, 095505, 2013), whose permittivity is the slab's own answer to a field in r²SCAN. With a hole the bands' fillings are held, with few or no empty bands, so VASP's warnings of too few bands and of their order are expected. The energy is minimised until a step gains under 3 meV, or for at most 16 steps (twice, if those still gain over 30), in PBEsol from the ground state's orbitals, and then in each other functional from the last one's. That aims at the state which grows out of the ground state, though where the hole pulls an empty level down, electrons can drift into it. Charges are Bader's, from critic2, and count the hole's own. They're only a rough guide to a shift, since a hole makes its atom's basin swell, and the border between two atoms of one element moves easily. So a species' gain of Bader electrons overstates what the hole draws from the slab, most of all where its atom is bonded to the surface. A bond here is a distance within about 0.4 Å of the sum of two covalent radii.", "scale": "The calculation gives only differences, so each functional is made to match one measured line of each element, which no shift depends on: Si 2p3/2 at 107.1 eV in SiH4 gas (our estimate from the 107.3 eV that Ozaki et al., 2016 give for Si 2p, which we take for the doublet's centre); Cl 2p3/2 at 207.39 eV in HCl gas (as given by Beach, 1985); Ga 2p3/2 at 1116.4 eV from the Fermi level in gallium (as given by the X-Ray Data Booklet), with HSE06 made to match r²SCAN on GaMe3 gas instead; N 1s at 405.52 eV in NH3 gas (as given by Jana and Herbert, 2023). ", "known_errors": "Our lab check was on OH, water and small molecules on oxides, half of them on TiO₂. r²SCAN missed 14 measured shifts between two lines of one element in one sample by 0.30 eV on average, or 11% of their mean size (HSE06 by 0.31 eV and PBEsol by 0.29 eV), and by 1.1 at most, and had the right sign in 14 of the 14 of 0.2 eV or more. It missed 4 distances between lines of unlike elements by 0.34 eV on average, or 0.16% (HSE06 by 0.26 eV and PBEsol by 0.53 eV), and by 0.5 at most. That met our own marks. It had no case like this one, with such a species on this sort of substrate, so these values' errors may be larger. The scale of Ga is set in a metallic crystal, and carries over to other materials less well. On such scales r²SCAN's binding energies of gases were off from measurements by -0.1 to +0.1 eV for Sn, -1.2 to -0.3 eV for Ti, -1.1 to -0.3 eV for Cr, +0.3 to +0.4 eV for Fe and +0.2 to +0.9 eV for Co (at most 0.3%), and no other element was tested. A distance between such a line and another element's has that error too, and shifts between like compounds should be surer. On the molecules by which we chose the PAW files, r²SCAN's shifts differed on average from those of all-electron PySCF, whose whole core relaxes, by 0.18 eV for Si (7%; 6 molecules; 0.11 eV in the final-state part alone), 0.09 eV for Cl (3%; 7 molecules; 0.03 eV in the final-state part alone), 0.04 eV for Ga (2%; 4 molecules; 0.29 eV in the final-state part alone) and 0.04 eV for N (1%; 8 molecules; 0.02 eV in the final-state part alone). In tests on a few insulators and semiconductors, a line moved by 0.03 eV on average and 0.16 at most with the holes twice as far apart, at the same coverage (21 holes, in PBEsol); by 0.03 eV on average and 0.10 at most with a thicker slab (9 holes, in PBEsol); by 0.01 eV on average and 0.08 at most with a finer k-mesh (15 holes, in PBEsol); by 0.03 eV on average and 0.13 at most with a cutoff of 600 eV and exact projectors (9 holes, in r²SCAN). Between our thin slabs of one compound, the distance of the substrate's own lines from each other varies by up to about 0.4 eV (0.7 in SrTiO₃). No shift of a surface species from a free molecule was checked against measurements, and such a one also has the error of the face's vacuum level. The lines are for this coverage, and include the field of the species in the other cells. In three PBEsol tests outside metals, a quarter of the coverage moved a line by 0.14 to 0.37 eV, or 14 to 27% of the species' change to the vacuum level. A line also depends on its structure: bonds 0.02 Å shorter moved one molecule's Hf 4f by 0.22 eV.", "substrate": {"about": "Its own lines are of a hole on one atom near the clean slab's middle, which is only 5 Å under its outermost atoms, moved by their initial-state shifts to the mean of that element's atoms there.", "binding_energy_eV": {"Ga 2p3/2": {"r²SCAN": 1121.56, "HSE06": 1121.52, "PBEsol": 1121.49}, "N 1s": {"r²SCAN": 401.79, "HSE06": 401.79, "PBEsol": 402.08}}, "electronic_permittivity_in_the_slab's_middle_in_r²SCAN": 5.9, "change_of_the_vacuum_level_from_the_clean_face's_in_r²SCAN_eV": 0.36}, "lines": [{"line": "Si 2p3/2", "atom": "Si1", "which_is": "Si in Cl3Si, bonded to 3 Cl, and to N of the surface", "atoms_like_it_with_itself": 1, "bond_lengths_ang": {"Cl": [2.02, 2.02, 2.15], "surface N": [1.72]}, "height_over_the_clean_face's_outermost_heavy_atom_ang": 1.9, "binding_energy_eV": {"r²SCAN": 108.26, "HSE06": 108.32, "PBEsol": 108.07}, "shifts": [{"from": "free SiCl4's Si bonded to 4 Cl", "eV": {"r²SCAN": -1.94, "HSE06": -1.96, "PBEsol": -1.91}, "initial-state_part_in_r²SCAN_eV": -0.45, "final-state_part_in_r²SCAN_eV": -1.49}], "in_r²SCAN": {"bader_charge_without_and_with_the_hole_e": [2.91, 2.42], "species'_gain_of_bader_electrons_with_the_hole": 0.46, "correction_for_the_hole's_images_already_included_eV": 3.53}}, {"line": "Cl 2p3/2", "atom": "Cl2", "which_is": "Cl in Cl3Si, bonded to Si, and to Ga of the surface", "atoms_like_it_with_itself": 1, "bond_lengths_ang": {"Si": [2.15], "surface Ga": [2.41]}, "height_over_the_clean_face's_outermost_heavy_atom_ang": 2.1, "binding_energy_eV": {"r²SCAN": 205.43, "HSE06": 205.4, "PBEsol": 205.39}, "shifts": [{"from": "free SiCl4's Cl bonded to Si", "eV": {"r²SCAN": -1.28, "HSE06": -1.32, "PBEsol": -1.31}, "initial-state_part_in_r²SCAN_eV": 0.5, "final-state_part_in_r²SCAN_eV": -1.78}], "in_r²SCAN": {"bader_charge_without_and_with_the_hole_e": [-0.7, -0.01], "species'_gain_of_bader_electrons_with_the_hole": 0.22, "correction_for_the_hole's_images_already_included_eV": 3.49}}, {"line": "Cl 2p3/2", "atom": "Cl3", "which_is": "Cl, bonded to Ga of the surface", "atoms_like_it_with_itself": 1, "bond_lengths_ang": {"surface Ga": [2.17]}, "height_over_the_clean_face's_outermost_heavy_atom_ang": 2.1, "binding_energy_eV": {"r²SCAN": 203.33, "HSE06": 203.28, "PBEsol": 203.41}, "shifts": [{"from": "free SiCl4's Cl bonded to Si", "eV": {"r²SCAN": -3.38, "HSE06": -3.44, "PBEsol": -3.29}, "initial-state_part_in_r²SCAN_eV": -1.65, "final-state_part_in_r²SCAN_eV": -1.73}], "in_r²SCAN": {"bader_charge_without_and_with_the_hole_e": [-0.61, 0.08], "species'_gain_of_bader_electrons_with_the_hole": 0.26, "correction_for_the_hole's_images_already_included_eV": 3.46}}, {"line": "Cl 2p3/2", "atom": "Cl4", "which_is": "Cl in Cl3Si, bonded to Si", "atoms_like_it_with_itself": 2, "bond_lengths_ang": {"Si": [2.02]}, "height_over_the_clean_face's_outermost_heavy_atom_ang": 2.9, "binding_energy_eV": {"r²SCAN": 204.97, "HSE06": 204.94, "PBEsol": 204.96}, "shifts": [{"from": "free SiCl4's Cl bonded to Si", "eV": {"r²SCAN": -1.74, "HSE06": -1.78, "PBEsol": -1.74}, "initial-state_part_in_r²SCAN_eV": -0.37, "final-state_part_in_r²SCAN_eV": -1.37}], "in_r²SCAN": {"bader_charge_without_and_with_the_hole_e": [-0.73, 0.02], "species'_gain_of_bader_electrons_with_the_hole": 0.19, "correction_for_the_hole's_images_already_included_eV": 3.67}}, {"line": "Ga 2p3/2", "atom": "Ga5", "which_is": "surface Ga bonded to 3 N, and to Cl of the species", "atoms_like_it_with_itself": 2, "bond_lengths_ang": {"N": [1.81, 1.92, 1.92], "species Cl": [2.41]}, "height_over_the_clean_face's_outermost_heavy_atom_ang": -0.2, "binding_energy_eV": {"r²SCAN": 1121.99, "HSE06": 1121.98, "PBEsol": 1121.89}, "shifts": [{"from": "the substrate's own line", "eV": {"r²SCAN": 0.43, "HSE06": 0.46, "PBEsol": 0.4}, "initial-state_part_in_r²SCAN_eV": 0.36, "final-state_part_in_r²SCAN_eV": 0.07}], "in_r²SCAN": {"bader_charge_without_and_with_the_hole_e": [1.57, 1.88], "range_of_the_like_atoms'_initial-state_shifts_from_this_one_eV": [0.0, 0.3], "correction_for_the_hole's_images_already_included_eV": 3.18}}, {"line": "N 1s", "atom": "N6", "which_is": "surface N bonded to 3 Ga, and to Si of the species", "atoms_like_it_with_itself": 1, "bond_lengths_ang": {"Ga": [2.03, 2.04, 2.04], "species Si": [1.72]}, "height_over_the_clean_face's_outermost_heavy_atom_ang": 0.2, "binding_energy_eV": {"r²SCAN": 402.79, "HSE06": 402.83, "PBEsol": 402.97}, "shifts": [{"from": "the substrate's own line", "eV": {"r²SCAN": 1.0, "HSE06": 1.05, "PBEsol": 0.89}, "initial-state_part_in_r²SCAN_eV": 0.72, "final-state_part_in_r²SCAN_eV": 0.28}], "in_r²SCAN": {"bader_charge_without_and_with_the_hole_e": [-1.88, -1.51], "correction_for_the_hole's_images_already_included_eV": 3.29}}], "agreement_of_the_functionals": {"shifts_whose_sign_they_agree_on": 6, "shifts_whose_sign_they_disagree_on": 0, "their_mean_span": "0.08 eV, or 5% of the shifts' mean size"}, "clean_face's_top_atoms'_binding_energies_in_r²SCAN_eV": ["N bonded to 3 Ga, 0.0 Å deep: 400.98", "Ga bonded to 3 N, 0.3 Å deep: 1122.21", "Ga bonded to 4 N, 0.8 Å deep: 1121.22", "N bonded to 4 Ga, 0.9 Å deep: 402.21"], "structure": {"about": "In Å, with z along the outward normal. The atoms with lines are numbered, and the rest of the species and the slab's nearest atoms follow.", "cell_ang": [[10.845, 0.0, 0.0], [-4.937, 9.095, 0.0], [0.0, 0.0, 23.0]], "atoms": ["Si1 0.00 0.00 0.00", "Cl2 -1.02 1.88 0.21", "Cl3 1.53 -2.83 0.23", "Cl4 1.67 0.42 1.06", "Ga5 -1.40 2.57 -2.07", "N6 0.20 -0.38 -1.66", "Cl -1.27 -1.17 1.06", "N -2.26 4.16 -1.97", "N -2.40 1.10 -2.78", "N 0.38 2.61 -2.78", "Ga 1.17 -2.16 -1.81", "Ga -1.52 -0.62 -2.71", "Ga 1.35 0.94 -2.71", "Ga -3.96 3.96 -2.69", "Ga -1.17 5.48 -2.69", "Ga -2.74 1.72 -4.65", "Ga 0.05 3.23 -4.65", "Ga 1.38 4.09 -2.14", "Ga -4.19 1.07 -2.14", "N 3.01 1.12 -1.89", "N -2.58 -1.92 -1.89", "N 0.06 -3.40 -2.76", "N 2.82 -1.90 -2.76", "N -1.16 -1.13 -4.58", "N 1.58 0.36 -4.58", "N -3.67 3.41 -4.62", "N -0.86 4.93 -4.62", "N -1.03 1.89 -5.53"]}, "run_times": ["the ground state of a slab in VASP, in PBEsol and then r²SCAN and then HSE06, with its answer to a field (101 atoms): 1,812 s on 16 vCPUs (AMD EPYC).", "a core hole of a slab in VASP, in PBEsol and then r²SCAN and then HSE06, 6 runs (101 atoms): 940 to 1,691 s each on 16 vCPUs (AMD EPYC, Intel Xeon)."]}